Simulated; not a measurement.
{"formula": "MgAu6In", "space_group": "Amm2", "property": "plasma frequency and Fermi velocity", "method": {"name": "r²SCAN", "program": "The DFT code and BoltzTraP2 26.3.1", "known_error": "In our tests on 28 metals, its plasma frequencies missed the measured ones by 13% in the median and were mostly too high, most of all in the magnets Fe and FeSn, at 1.7 and 2.6 times the measured."}, "notes": ["BoltzTraP2 interpolated the bands from 1704 irreducible k-points. The sums over the Fermi surface are at 300 K, without spin–orbit coupling. The plasma frequency is Drude's, unscreened. All electrons are taken to have one mean free path λ, which isn't calculated. Correlations that make electrons heavier are left out."], "values": {"plasma_frequency_eV": 7.06, "rms_fermi_velocity_1e5_m_per_s": 10.8, "resistivity_times_mean_free_path_1e-16_ohm_m2": 11.4, "lowest_plasma_frequency_eV": 6.59, "highest_plasma_frequency_eV": 7.91, "resistivity_times_mean_free_path_along_best_axis_1e-16_ohm_m2": 9.17, "resistivity_times_mean_free_path_along_worst_axis_1e-16_ohm_m2": 13.1}, "structure": {"cell": {"a": 4.813, "b": 5.827, "c": 10.175}, "sites": [["Mg", "2a", 0, 0, 0], ["Au", "2a", 0, 0, 0.499], ["Au", "2b", 0.5, 0, 0.1643], ["Au", "4d", 0, 0.2492, 0.2501], ["Au", "4e", 0.5, 0.247, 0.9174], ["In", "2b", 0.5, 0, 0.666]], "relaxed_in": "r²SCAN", "starting_structure": "a calculated one from the Alexandria database"}, "ground_state": {"method": "r²SCAN", "program": "dft", "energy_above_hull_meV_per_atom": 16, "magnetic_order": "none"}, "notes_on_the_results": {"notes": ["The plasma frequency is 7.91 eV along a, 6.59 along c and 6.59 along b, with a root mean square of 7.06. On their own k-mesh, these sums have 0.29 states per eV and atom at the Fermi level.", "The resistivity times λ is 9.17 × 10⁻¹⁶ Ω m² along a, 12.8 along c and 13.1 along b, with a harmonic mean of 11.4.", "The remaining notes are on the crystal's structure and ground state.", "The crystal's structure is within 0.1 Å of space group P-6m2."]}, "run_times": {"this_property": ["r²SCAN single point with band energies (8 atoms, 336 k-points, bands at 92 k-points): 34 s on 4 vCPUs (AMD EPYC).", "r²SCAN single point with band energies, 7 runs (8 atoms, 336 k-points): from 18 s (bands at 266 k-points) to 57 s (bands at 852 k-points) on 16 vCPUs (AMD EPYC), summing to 3.8 min.", "BoltzTraP2, band interpolation and Boltzmann transport, 4 runs (8 atoms, 5 bands): from 10 s (92 irreducible k-points) to 25 s (1,704 irreducible k-points) on 4 vCPUs (AMD EPYC), summing to 61 s.", "Together these used 66 vCPU-minutes."]}}